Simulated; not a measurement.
{"material": "monolayer PtTe₂ on Ir(110)", "family": "contacts to monolayer semiconductors", "design": {"channel": "1T-PtTe2", "contact": "Ir", "face": "(110)"}, "system": "monolayer PtTe₂ on Ir(110)", "channel": "PtTe₂", "contact": "Ir", "contact_structure": "fcc", "contact_face": "(110)", "method": "One unstrained sheet on a slab of the contact, relaxed in r²SCAN+rVV10 by our DFT code, with 0.1 eV of Gaussian smearing, from a structure that the learned potential PET-MAD had chosen and relaxed. The Fermi level and the electrostatic potential are from r²SCAN+rVV10 single points in our DFT code. The work of separation is from r²SCAN+rVV10 single points on the whole and its two parts, in our DFT code. The free sheet's HSE06 band edges, from our DFT code, with corrections for spin–orbit coupling and the k-mesh from r²SCAN+rVV10 in VASP 6.6.1 (our patched build), are placed by the electrostatic potential at the sheet's innermost atoms. The values are the cells' weighted mean. The sheet can shift the work function even of this contact's underside, so that is taken from a single point on each bare slab, with the contact's atoms left in place, in r²SCAN+rVV10 in our DFT code. The change in the vacuum level is counted from that bare underside too, so it includes any change that the sheet makes by moving the contact's top atoms.", "check_against_measurements": {"summary": "Against published spectra of 18 monolayers on clean conductors (such as those of Bruix et al.), hole barriers were 0.20 eV off (root mean square, and 0.64 at worst), and the change from one channel to another 0.13 eV off, while three monolayer transistors' electron barriers (Xing et al. and Liu et al.) were 0.16 to 0.63 eV under the calculated ones. The change from one contact to another is much less sure: in those spectra it was 0.23 eV off, no better than predicting no change (0.20), and in devices, mostly of thicker flakes that were calculated as one sheet, it was 0.34 eV off against 0.42, a gain that rests on one laboratory's series, with only 5 of 14 large calculated changes measured at half their size or more. One more measured contact gave no result, as its relaxation didn't settle. A later comparison, with one spectrum each of MoSSe, WSSe, PtTe₂, phosphorene, arsenene and PbI₂ (such as that of Sakano et al.), was worse: their hole barriers were 0.38 eV off (0.73 for phosphorene), and a change of channel 0.41 eV, against 0.73 for predicting none. Beyond those, only the dichalcogenides of Mo and W, PtSe₂, InSe and GaSe were compared. The other properties, the metallic compounds and most of the other contacts weren't.", "properties": {"electron barrier": {"bar": "missed, with an error of 0.23 eV in a change of contact in spectra, against 0.20 for predicting no change, though it met the bar in devices and, over all the spectra, for a change of channel", "least_change_taken_as_resolved": "0.45 eV"}, "hole barrier": {"bar": "missed, with an error of 0.23 eV in a change of contact in spectra, against 0.20 for predicting no change, though it met the bar in devices and, over all the spectra, for a change of channel", "least_change_taken_as_resolved": "0.45 eV"}}, "failed": {"a barrier's change between two contacts, against spectra": "an error in a change of 0.23 eV, against a bar of 0.40 and 0.20 for predicting no change, though it beat that against devices"}}, "limits": "This is an ideal, clean and static contact to an undoped sheet, unlike a metal that is evaporated straight onto one. The free sheet's edges are moved rigidly, which leaves out the contact's screening of the gap and the mixing of their states. Barriers read from transistors can be far lower. Only pure Fe, Co and Ni have spin, and no charge density wave is looked for, though a contact's free top layer can relax into one. A thin slab's work function and the change in its vacuum level swing with its thickness, and the sheet can settle differently on each slab. Here the two slabs' changes are 0.08 eV apart (1.6% of the work function).", "caution": "Some of these results are doubtful; see the notes after them.", "definitions": "The electron barrier is the sheet's conduction edge less the Fermi level, and the hole barrier the Fermi level less its valence edge. The spacing is between the two facing planes of atoms. The work of separation parts the two without letting either relax.", "free_sheet": {"structure": "1T", "lattice_A": [3.959, 3.959], "ionisation_energy_eV": 4.578, "electron_affinity_eV": 3.926}, "values": {"electron_barrier_eV": 1.048, "hole_barrier_eV": -0.397, "work_function_of_slab_underside_eV": 5.058, "vacuum_level_change_on_adding_sheet_eV": -0.355, "rigid_work_of_separation_J_per_m2": 2.31, "spacing_between_outer_planes_A": 2.108}, "cells": [{"contact_thickness": "6 planes", "contact_strains": [0.0327, 0.0118], "area_A2": 54.28, "weight": 0.5, "values": {"electron_barrier_eV": 1.031, "hole_barrier_eV": -0.38, "work_function_of_slab_underside_eV": 5.021, "vacuum_level_change_on_adding_sheet_eV": -0.314, "rigid_work_of_separation_J_per_m2": 2.301, "spacing_between_outer_planes_A": 2.129}, "largest_force_eV_per_A": 0.015, "structure_from_learned_potential": {"cell_A": [[3.959, 0.0, 0.0], [0.0, 13.713, 0.0], [0.0, 0.0, 25.693]], "symbols": ["Te", "Pt", "Te", "Te", "Pt", "Te", "Te", "Pt", "Te", "Te", "Pt", "Te", "Ir", "Ir", "Ir", "Ir", "Ir", "Ir", "Ir", "Ir", "Ir", "Ir", "Ir", "Ir", "Ir", "Ir", "Ir", "Ir", "Ir", "Ir", "Ir", "Ir", "Ir", "Ir", "Ir", "Ir", "Ir", "Ir", "Ir", "Ir", "Ir", "Ir"], "positions_A": [[3.953, 13.329, 18.577], [3.94, 15.495, 17.017], [5.94, 14.111, 15.482], [5.914, 16.619, 18.427], [5.92, 18.922, 17.075], [7.901, 17.844, 15.658], [3.943, 20.041, 18.522], [3.948, 22.352, 17.197], [5.934, 21.256, 15.536], [5.923, 23.443, 18.693], [5.932, 25.78, 17.271], [7.911, 24.637, 15.942], [-0.002, 0.028, 13.516], [0.001, 2.74, 13.452], [0.001, 5.5, 13.436], [0.001, 8.195, 13.51], [0.0, 10.965, 13.439], [1.98, 12.342, 12.24], [1.978, 1.372, 12.216], [1.98, 4.112, 12.226], [1.979, 6.853, 12.211], [1.98, 9.595, 12.245], [0.0, 10.97, 10.87], [0.0, 0.0, 10.87], [0.0, 2.743, 10.87], [0.0, 5.485, 10.87], [0.0, 8.228, 10.87], [1.979, 9.599, 9.544], [1.979, 12.342, 9.544], [1.979, 1.371, 9.544], [1.979, 4.114, 9.544], [1.979, 6.856, 9.544], [3.959, 8.228, 8.126], [3.959, 10.97, 8.126], [3.959, 0.0, 8.126], [3.959, 2.743, 8.126], [3.959, 5.485, 8.126], [1.979, 6.856, 7.0], [1.979, 9.599, 7.0], [1.979, 12.342, 7.0], [1.979, 1.371, 7.0], [1.979, 4.114, 7.0]]}, "structure_after_dft": {"cell_A": [[3.959, 0.0, 0.0], [0.0, 13.713, 0.0], [0.0, 0.0, 25.693]], "symbols": ["Te", "Pt", "Te", "Te", "Pt", "Te", "Te", "Pt", "Te", "Te", "Pt", "Te", "Ir", "Ir", "Ir", "Ir", "Ir", "Ir", "Ir", "Ir", "Ir", "Ir", "Ir", "Ir", "Ir", "Ir", "Ir", "Ir", "Ir", "Ir", "Ir", "Ir", "Ir", "Ir", "Ir", "Ir", "Ir", "Ir", "Ir", "Ir", "Ir", "Ir"], "positions_A": [[3.955, 13.488, 18.467], [3.948, 15.605, 16.88], [5.937, 14.167, 15.372], [5.924, 16.723, 18.331], [5.93, 19.038, 17.033], [7.909, 17.986, 15.622], [3.951, 20.165, 18.481], [3.953, 22.469, 17.159], [5.933, 21.367, 15.497], [5.932, 23.554, 18.64], [5.934, 25.894, 17.199], [7.913, 24.731, 15.921], [0.0, 0.022, 13.52], [-0.0, 2.755, 13.47], [0.0, 5.51, 13.417], [-0.0, 8.185, 13.527], [0.0, 10.96, 13.437], [1.98, 12.342, 12.239], [1.979, 1.379, 12.216], [1.979, 4.115, 12.224], [1.979, 6.853, 12.21], [1.979, 9.596, 12.259], [0.0, 10.97, 10.871], [0.0, 0.0, 10.871], [0.0, 2.743, 10.871], [0.0, 5.485, 10.871], [0.0, 8.228, 10.871], [1.979, 9.599, 9.588], [1.979, 12.342, 9.588], [1.979, 1.371, 9.588], [1.979, 4.114, 9.588], [1.979, 6.856, 9.588], [3.959, 8.228, 8.137], [3.959, 10.97, 8.137], [3.959, 0.0, 8.137], [3.959, 2.743, 8.137], [3.959, 5.485, 8.137], [1.979, 6.856, 7.041], [1.979, 9.599, 7.041], [1.979, 12.342, 7.041], [1.979, 1.371, 7.041], [1.979, 4.114, 7.041]]}}, {"contact_thickness": "7 planes", "contact_strains": [0.0327, 0.0118], "area_A2": 54.28, "weight": 0.5, "values": {"electron_barrier_eV": 1.065, "hole_barrier_eV": -0.414, "work_function_of_slab_underside_eV": 5.095, "vacuum_level_change_on_adding_sheet_eV": -0.396, "rigid_work_of_separation_J_per_m2": 2.319, "spacing_between_outer_planes_A": 2.087}, "largest_force_eV_per_A": 0.023, "structure_from_learned_potential": {"cell_A": [[3.959, 0.0, 0.0], [0.0, 13.713, 0.0], [0.0, 0.0, 27.071]], "symbols": ["Te", "Pt", "Te", "Te", "Pt", "Te", "Te", "Pt", "Te", "Te", "Pt", "Te", "Ir", "Ir", "Ir", "Ir", "Ir", "Ir", "Ir", "Ir", "Ir", "Ir", "Ir", "Ir", "Ir", "Ir", "Ir", "Ir", "Ir", "Ir", "Ir", "Ir", "Ir", "Ir", "Ir", "Ir", "Ir", "Ir", "Ir", "Ir", "Ir", "Ir", "Ir", "Ir", "Ir", "Ir", "Ir"], "positions_A": [[-0.0, 2.366, 19.966], [-0.012, 4.537, 18.412], [1.983, 3.161, 16.871], [1.962, 5.679, 19.805], [1.966, 7.969, 18.43], [3.946, 6.87, 17.027], [-0.012, 9.084, 19.88], [-0.01, 11.401, 18.576], [1.98, 10.307, 16.901], [1.964, 12.486, 20.071], [1.978, 14.824, 18.652], [3.957, 13.685, 17.32], [0.002, -0.003, 14.822], [-0.002, 2.772, 14.91], [0.0, 5.48, 14.833], [-0.001, 8.247, 14.818], [0.003, 10.937, 14.906], [1.982, 12.338, 13.617], [1.98, 1.373, 13.613], [1.978, 4.114, 13.589], [1.978, 6.855, 13.597], [1.979, 9.597, 13.583], [0.0, 10.97, 12.219], [0.0, 0.0, 12.219], [0.0, 2.743, 12.219], [0.0, 5.485, 12.219], [0.0, 8.228, 12.219], [1.979, 9.599, 10.901], [1.979, 12.342, 10.901], [1.979, 1.371, 10.901], [1.979, 4.114, 10.901], [1.979, 6.856, 10.901], [3.959, 8.228, 9.559], [3.959, 10.97, 9.559], [3.959, 0.0, 9.559], [3.959, 2.743, 9.559], [3.959, 5.485, 9.559], [1.979, 6.856, 8.17], [1.979, 9.599, 8.17], [1.979, 12.342, 8.17], [1.979, 1.371, 8.17], [1.979, 4.114, 8.17], [3.959, 5.485, 7.0], [3.959, 8.228, 7.0], [3.959, 10.97, 7.0], [3.959, 0.0, 7.0], [3.959, 2.743, 7.0]]}, "structure_after_dft": {"cell_A": [[3.959, 0.0, 0.0], [0.0, 13.713, 0.0], [0.0, 0.0, 27.071]], "symbols": ["Te", "Pt", "Te", "Te", "Pt", "Te", "Te", "Pt", "Te", "Te", "Pt", "Te", "Ir", "Ir", "Ir", "Ir", "Ir", "Ir", "Ir", "Ir", "Ir", "Ir", "Ir", "Ir", "Ir", "Ir", "Ir", "Ir", "Ir", "Ir", "Ir", "Ir", "Ir", "Ir", "Ir", "Ir", "Ir", "Ir", "Ir", "Ir", "Ir", "Ir", "Ir", "Ir", "Ir", "Ir", "Ir"], "positions_A": [[-0.004, 2.471, 19.883], [-0.016, 4.632, 18.345], [1.98, 3.215, 16.761], [1.961, 5.779, 19.733], [1.967, 8.049, 18.349], [3.946, 6.94, 16.985], [-0.012, 9.184, 19.785], [-0.008, 11.488, 18.458], [1.972, 10.358, 16.777], [1.972, 12.534, 19.946], [1.975, 14.917, 18.575], [3.954, 13.781, 17.281], [0.0, -0.008, 14.81], [-0.0, 2.762, 14.915], [0.0, 5.482, 14.847], [0.002, 8.253, 14.804], [-0.0, 10.942, 14.942], [1.98, 12.332, 13.608], [1.98, 1.372, 13.601], [1.979, 4.119, 13.571], [1.98, 6.851, 13.581], [1.98, 9.596, 13.567], [0.0, 10.97, 12.226], [0.0, 0.0, 12.226], [0.0, 2.743, 12.226], [0.0, 5.485, 12.226], [0.0, 8.228, 12.226], [1.979, 9.599, 10.914], [1.979, 12.342, 10.914], [1.979, 1.371, 10.914], [1.979, 4.114, 10.914], [1.979, 6.856, 10.914], [3.959, 8.228, 9.6], [3.959, 10.97, 9.6], [3.959, 0.0, 9.6], [3.959, 2.743, 9.6], [3.959, 5.485, 9.6], [1.979, 6.856, 8.191], [1.979, 9.599, 8.191], [1.979, 12.342, 8.191], [1.979, 1.371, 8.191], [1.979, 4.114, 8.191], [3.959, 5.485, 7.049], [3.959, 8.228, 7.049], [3.959, 10.97, 7.049], [3.959, 0.0, 7.049], [3.959, 2.743, 7.049]]}}], "notes_on_the_results": {"notes": ["in the first cell, the atoms of the sheet's lowest plane lie from 1.90 to 2.45 Å over the contact's top plane, and the barriers are means over places that differ by up to 0.34 eV", "in the second cell, the atoms of the sheet's lowest plane lie from 1.90 to 2.42 Å over the contact's top plane, and the barriers are means over places that differ by up to 0.39 eV", "in the slab's own method the sheet's valence edge lies at +0.07 eV from the Fermi level, so with 0.1 eV of smearing holes enter that band and hold the Fermi level there; the hole barrier uses HSE06's edge with its spin–orbit shift, which lies at +0.33 eV from that one", "a negative hole barrier means that there is none, and its size is overstated, by up to 0.33 eV, since in the slab's own method, which has no spin–orbit coupling, that band begins to fill so much later", "the sheet is bound by over 2 J/m², so mixed states probably fill its gap, and the barriers only say where the free sheet's edges would lie"]}, "run_times": ["starting structure from the learned potential PET-MAD, 2 runs (42 to 47 atoms): 39 to 41 s each on 16 vCPUs (Intel Xeon).", "r²SCAN+rVV10 relaxation in our DFT code, 2 runs (42 to 47 atoms): 529 to 583 s each on 16 vCPUs (Intel Xeon).", "r²SCAN+rVV10 single point in our DFT code, 2 runs (42 to 47 atoms): 98 to 151 s each on 16 vCPUs (AMD EPYC, Intel Xeon).", "r²SCAN+rVV10 single points on the whole and its two parts in our DFT code, 2 runs (42 to 47 atoms): 107 to 173 s each on 16 vCPUs (AMD EPYC).", "single point in r²SCAN+rVV10, in our DFT code, 2 runs (30 to 35 atoms): 95 to 177 s each on 8 vCPUs (AMD EPYC, Intel Xeon)."]}